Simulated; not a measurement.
{"formula": "ZnSiAs2", "space_group": "I-42d", "property": "point defect", "of": {"defect": "interstitial H"}, "method": {"name": "HSE06 supercell at one k-point, with the atoms held where r²SCAN left them after a search in PBEsol, and corrected for its size", "program": "VASP 6.6.1, with our DFT code for the band gap and the permittivities, and pydefect 0.10.1 for the correction", "known_error": "Hydrogen's levels were 0.09 eV from measured ones on average in eight semiconductors."}, "notes": ["Charges from +1 to −1 were calculated, in a supercell of 48 atoms whose images lie 10.4 Å apart. There, at one mean-value k-point, away from Γ, VASP relaxed ten defect structures with PBEsol, and then, with r²SCAN, the best at each charge that the defect held. A relaxation stops, often at its first step in the second functional, once it is predicted to gain under 4 meV more in the first or 8 meV in the second, and that gain is counted. One that runs out of steps may have up to 50 meV left. The size correction (after Kumagai and Oba) uses a static permittivity of 12.6.", "Only its likeliest places were calculated, so a lower one may have been missed. Only the nearest neighbours are listed, so longer bonds may be left out.", "The remaining notes are on the crystal's structure and ground state.", "The gap in r²SCAN is typically 20 to 30% too narrow, by our tests."], "structure": {"cell": {"a": 5.606, "c": 10.926}, "sites": [["Zn", "4a", 0, 0, 0], ["Si", "4b", 0, 0, 0.5], ["As", "8d", 0.2628, 0.25, 0.125]], "relaxed_in": "r²SCAN", "starting_structure": "a calculated one from the Materials Project"}, "values": {"host_band_gap_eV": 1.77, "stable_charges": [1, -1], "transition_levels": [{"charges": "+1/-1", "above_valence_band_eV": 0.87, "below_conduction_band_eV": 0.9}]}, "ground_state": {"method": "r²SCAN", "program": "our DFT code", "energy_above_hull_meV_per_atom": 0, "magnetic_order": "none"}, "notes_on_the_results": {"notes": ["VASP then ran HSE06 on three of the defect's structures and on the perfect cell, with the atoms held. Those are the states that were stable in r²SCAN or might become so, and the hybrid hasn't tested any other charge. The valence-band top is the perfect cell's highest level, moved by r²SCAN's step from its k-point to the true top, and the gap of 1.8 eV is HSE06's by our DFT code.", "As the Fermi level rises through the gap, the defect's charge goes from +1 to −1. (+1/−1) lies 0.87 eV above the valence-band top and 0.90 eV below the conduction-band bottom. It takes more than one electron at once (negative U), and there the charge 0 lies 0.84 eV higher by a hydrogen-like estimate.", "Counting from the valence-band top, the study from r²SCAN's energies, in the same gap, has (+1/−1) at 0.79 eV.", "At a charge of +1, it has 1 As at 1.50 Å. At a charge of −1, it has 1 Si at 1.51 Å."]}, "run_times": {"this_property": ["Our DFT code, r²SCAN single point (8 atoms, 75 k-points): 4 s on 4 vCPUs (AMD EPYC).", "Our DFT code, HSE06 single point with band energies (8 atoms, 5×5×5 k-mesh, bands at 3 k-points): 44 s on 16 vCPUs (AMD EPYC).", "Our DFT code, r²SCAN single point with band energies (8 atoms, 5×5×5 k-mesh, bands at 4 k-points): 4 s on 4 vCPUs (AMD EPYC).", "Our DFT code, r²SCAN DFPT Γ-point phonons, permittivity and Born charges with their ground state (8 atoms, 147 k-points, 9×9×9 k-mesh for the density and further k-points of its own for the field's response): 49 s on 16 vCPUs (AMD EPYC).", "pydefect, finite-size charge corrections, 12 runs: 2 to 3 s each on 4 vCPUs, summing to 27 s.", "Its runs, timed or not, include those on the perfect crystal, and the semilocal search for the defect's structures."]}}